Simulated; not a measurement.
{"formula": "La2Zn17", "space_group": "R-3m", "property": "Seebeck coefficient against doping and temperature", "of": {"carriers": "holes"}, "method": {"name": "Boltzmann equation at a constant relaxation time, on HSE06's bands with spin–orbit coupling, as our own script fitted them to its levels and r²SCAN's", "program": "The DFT code and BoltzTraP2 26.3.1", "known_error": "In our tests on five undoped semimetals at 300 K, it had the wrong sign in two, and missed the measured coefficients by 8 to 79 μV/K, while it gave another, Fe₂VAl, a false gap of about 1 eV. In later tests with the DFT code on ScAs and WSi₂, whose bands overlap by over 1 eV, it had the right signs, and missed their small coefficients by up to 7 μV/K. Our only test on a doped crystal whose bands overlap by over 0.1 eV in r²SCAN was Cu₃SbSe₄, which is really a semiconductor, and there it missed measured coefficients by up to 370 μV/K."}, "notes": ["Each mass is that of one parabolic band with as many holes and the same conductivity or Seebeck coefficient. Those are of the holes alone, and count the undoped crystal's own among them.", "The values without an axis are for grains of all orientations side by side.", "While one sign of carrier conducts, the coefficient depends on how the relaxation time changes with energy, and not on its length. The second set of values has scattering in proportion to the density of states, which in doped crystals missed measurements by more, nearly always falling short, and sometimes had the wrong sign. Among undoped semimetals it had the measured sign in CoSi, NbP, NbAs, TaAs and ScAs, but on r²SCAN's bands not in Fe₂VAl.", "Doping only moves the Fermi level in the static crystal's bands, which is crude at 10²¹ per cm³. Phonon drag and polarons are left out, and whether the crystal can be so doped or so heated isn't calculated."], "caution": "Some of these results are doubtful; see the notes after them.", "structure": {"cell": {"a": 9.018, "c": 13.173}, "sites": [["La", "6c", 0, 0, 0.3369], ["Zn", "6c", 0, 0, 0.0978], ["Zn", "9d", 0.5, 0, 0.5], ["Zn", "18f", 0.2886, 0, 0], ["Zn", "18h", 0.1642, 0.8358, 0.4886]], "relaxed_in": "r²SCAN", "starting_structure": "a measured one from the Crystallography Open Database"}, "values": {"seebeck_coefficient_microvolt_per_K": null}, "ground_state": {"method": "r²SCAN", "program": "dft", "energy_above_hull_meV_per_atom": 0, "magnetic_order": "none"}, "notes_on_the_results": {"notes": ["The interpolation misses further points by about 24 meV, which is more than our check allows. So the figures are only a guide, and aren't counted as this crystal's values.", "The bands are r²SCAN's, corrected by a fit to HSE06's own levels at 48 k-points. Near the edges the fit misses a point that is left out of it by about 9 meV, on average.", "The bands have an overlap of 1.07 eV, against an overlap of 0.95 eV in r²SCAN with spin–orbit coupling. A narrow gap or an overlap can change much with the method, and these results with it. HSE06 places f bands only roughly, so these results would be unreliable if the narrow f bands of La lay near a band edge, which this calculation doesn't tell.", "Within 0.3 eV of their top, the valence bands have maxima at a point near k = (0, 0, 0.65) (2 valleys) and at a point near k = (0.28, 0.4, 0.38) (12 valleys, 0.14 eV lower). Here k is in the reciprocal axes of the conventional cell. Valleys with a barrier of under 15 meV between them count as one.", "BoltzTraP2 interpolated the bands from 647 k-points that symmetry leaves distinct, and misses further points in and around the overlap by about 24 meV.", "If the real crystal has a gap, even HSE06 may leave it too narrow or closed, since the structure was relaxed without one, which can move the bonds that set it.", "The undoped crystal's own electrons and holes change the coefficient by 10 μV/K or more up to 10²¹ per cm³ at 300 K, up to 10²¹ at 600 K and up to 10²¹ at 900 K, and the second set's often at heavier doping and lower temperature too. Those values, of which some even have their sign reversed, hang on the overlap, and on giving electrons and holes the same relaxation time.", "The undoped values hang on the overlap, and the coefficient above all on the assumption that electrons and holes have the same relaxation time.", "No doping that was calculated gives the coefficient the carriers' own sign, so they have no power factor."]}, "run_times": {"this_property": ["r²SCAN+SOC single point with band energies, 15 runs (19 atoms, 175 k-points): from 23 s (bands at 4 k-points) to 77 s (bands at 67 k-points) on 16 vCPUs (AMD EPYC), summing to 11 min.", "Gaussian-process model of a hybrid's correction to the bands, 4 runs: 2 s each on 4 vCPUs (AMD EPYC), summing to 8 s.", "HSE06+SOC single point with band energies, 7 runs (19 atoms, 3×3×3 k-mesh, bands at 6 k-points, light settings): 1.9 to 2.5 min each on 32 vCPUs (AMD EPYC), summing to 15 min.", "BoltzTraP2, band interpolation and Boltzmann transport (19 atoms, 18 bands, 647 irreducible k-points): 14 s on 4 vCPUs (AMD EPYC).", "BoltzTraP2, band interpolation and search for valleys (19 atoms, 18 bands, 647 irreducible k-points): 10 s on 4 vCPUs (AMD EPYC).", "Together these used 11 vCPU-hours."]}}